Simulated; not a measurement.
{"formula": "C12H12N8NiO", "space_group": "P-1", "property": "electric field gradients and quadrupole couplings", "method": {"name": "r²SCAN+rVV10", "program": "our DFT code", "known_error": "In our tests on 74 crystals, none a known magnet or with a U, 83 quadrupole couplings lay typically 10% from the measured ones, but small ones can be far off, and in four salts with nearly degenerate d orbitals Fe's Mössbauer splittings were mostly 1.6 to 3 times too large."}, "notes": ["The gradients are for atoms at rest. Vzz is the tensor's principal value of largest size. A coupling is the size of eQVzz/h, for the isotope's tabulated quadrupole moment Q (Stone, IAEA, INDC(NDS)-0833, 2021). A site's number counts its element's sites in the structure's order.", "The gradients are those of the magnetic state, whose order, uneven filling of the orbitals or slight distortion can give a site a gradient or an asymmetry that the structure's symmetry forbids. Where it makes a site's atoms differ, the largest is given. An NQR line leaves out the hyperfine field of that order, which would split it.", "Our tests had no ²H, and no ¹⁴N in a molecule. Where water or a CH₃, NH₃ or NH₄ group turns, a measured coupling is an average, and can be far smaller.", "The remaining notes are on the crystal's structure and ground state.", "Without a U, the gap in r²SCAN+rVV10 of a compound with moments on an open d shell can be several times too narrow.", "r²SCAN+rVV10 can choose the wrong magnetic order, or give one to a crystal that really has none."], "caution": "Some of these results are doubtful; see the notes after them.", "values": {"sites": {"Ni1": {"Vzz_1e21_V_per_m2": -1.4, "asymmetry": 0.65, "isotope": "61Ni", "quadrupole_coupling_size_MHz": 5.5, "highest_NQR_line_MHz": 2.94}, "Ni2": {"Vzz_1e21_V_per_m2": -2.95, "asymmetry": 0.02, "isotope": "61Ni", "quadrupole_coupling_size_MHz": 11.6, "highest_NQR_line_MHz": 5.78}, "C1": {"Vzz_1e21_V_per_m2": -3.12, "asymmetry": 0.04}, "C2": {"Vzz_1e21_V_per_m2": -5.58, "asymmetry": 0.06}, "C3": {"Vzz_1e21_V_per_m2": -2.39, "asymmetry": 0.8}, "C4": {"Vzz_1e21_V_per_m2": -5.57, "asymmetry": 0.08}, "C5": {"Vzz_1e21_V_per_m2": 1.61, "asymmetry": 0.56}, "C6": {"Vzz_1e21_V_per_m2": -2.21, "asymmetry": 0.71}, "C7": {"Vzz_1e21_V_per_m2": -3.89, "asymmetry": 0.04}, "C8": {"Vzz_1e21_V_per_m2": 1.74, "asymmetry": 0.5}, "C9": {"Vzz_1e21_V_per_m2": -3.06, "asymmetry": 0.16}, "C10": {"Vzz_1e21_V_per_m2": -2.25, "asymmetry": 0.77}, "C11": {"Vzz_1e21_V_per_m2": -3.01, "asymmetry": 0.08}, "C12": {"Vzz_1e21_V_per_m2": 1.66, "asymmetry": 0.55}, "O": {"Vzz_1e21_V_per_m2": -12.5, "asymmetry": 0.83, "isotope": "17O", "quadrupole_coupling_size_MHz": 7.73, "highest_NQR_line_MHz": 2.1}, "N1": {"Vzz_1e21_V_per_m2": -8.32, "asymmetry": 0.43, "Vzz_axis": "at 88° to its shortest bond (to C)", "isotope": "14N", "quadrupole_coupling_size_MHz": 4.11, "highest_NQR_line_MHz": 3.53}, "N2": {"Vzz_1e21_V_per_m2": 8.07, "asymmetry": 0.51, "Vzz_axis": "at 57° to its shortest bond (to C)", "isotope": "14N", "quadrupole_coupling_size_MHz": 3.99, "highest_NQR_line_MHz": 3.5}, "N3": {"Vzz_1e21_V_per_m2": 7.95, "asymmetry": 0.6, "Vzz_axis": "at 57° to its shortest bond (to C)", "isotope": "14N", "quadrupole_coupling_size_MHz": 3.93, "highest_NQR_line_MHz": 3.54}, "N4": {"Vzz_1e21_V_per_m2": -7.98, "asymmetry": 0.44, "Vzz_axis": "at 84° to its shortest bond (to C)", "isotope": "14N", "quadrupole_coupling_size_MHz": 3.94, "highest_NQR_line_MHz": 3.39}, "N5": {"Vzz_1e21_V_per_m2": 8.04, "asymmetry": 0.52, "Vzz_axis": "at 57° to its shortest bond (to C)", "isotope": "14N", "quadrupole_coupling_size_MHz": 3.97, "highest_NQR_line_MHz": 3.5}, "N6": {"Vzz_1e21_V_per_m2": -7.23, "asymmetry": 0.26, "Vzz_axis": "towards a neighbouring C", "isotope": "14N", "quadrupole_coupling_size_MHz": 3.57, "highest_NQR_line_MHz": 2.91}, "N7": {"Vzz_1e21_V_per_m2": -7.05, "asymmetry": 0.25, "Vzz_axis": "towards a neighbouring C", "isotope": "14N", "quadrupole_coupling_size_MHz": 3.48, "highest_NQR_line_MHz": 2.83}, "N8": {"Vzz_1e21_V_per_m2": -8.29, "asymmetry": 0.43, "Vzz_axis": "at 88° to its shortest bond (to C)", "isotope": "14N", "quadrupole_coupling_size_MHz": 4.1, "highest_NQR_line_MHz": 3.51}, "H1": {"Vzz_1e21_V_per_m2": 2.79, "asymmetry": 0.09, "isotope": "2H", "quadrupole_coupling_size_MHz": 0.193, "highest_NQR_line_MHz": 0.149}, "H2": {"Vzz_1e21_V_per_m2": 2.88, "asymmetry": 0.07, "isotope": "2H", "quadrupole_coupling_size_MHz": 0.199, "highest_NQR_line_MHz": 0.153}, "H3": {"Vzz_1e21_V_per_m2": 3.01, "asymmetry": 0.06, "isotope": "2H", "quadrupole_coupling_size_MHz": 0.208, "highest_NQR_line_MHz": 0.159}, "H4": {"Vzz_1e21_V_per_m2": 2.35, "asymmetry": 0.03, "isotope": "2H", "quadrupole_coupling_size_MHz": 0.162, "highest_NQR_line_MHz": 0.123}, "H5": {"Vzz_1e21_V_per_m2": 2.93, "asymmetry": 0.07, "isotope": "2H", "quadrupole_coupling_size_MHz": 0.203, "highest_NQR_line_MHz": 0.156}, "H6": {"Vzz_1e21_V_per_m2": 2.97, "asymmetry": 0.06, "isotope": "2H", "quadrupole_coupling_size_MHz": 0.205, "highest_NQR_line_MHz": 0.157}, "H7": {"Vzz_1e21_V_per_m2": 2.95, "asymmetry": 0.07, "isotope": "2H", "quadrupole_coupling_size_MHz": 0.204, "highest_NQR_line_MHz": 0.156}, "H8": {"Vzz_1e21_V_per_m2": 2.76, "asymmetry": 0.07, "isotope": "2H", "quadrupole_coupling_size_MHz": 0.19, "highest_NQR_line_MHz": 0.146}, "H9": {"Vzz_1e21_V_per_m2": 3.29, "asymmetry": 0.15, "isotope": "2H", "quadrupole_coupling_size_MHz": 0.227, "highest_NQR_line_MHz": 0.179}, "H10": {"Vzz_1e21_V_per_m2": 3.43, "asymmetry": 0.13, "isotope": "2H", "quadrupole_coupling_size_MHz": 0.237, "highest_NQR_line_MHz": 0.186}, "H11": {"Vzz_1e21_V_per_m2": 2.94, "asymmetry": 0.06, "isotope": "2H", "quadrupole_coupling_size_MHz": 0.203, "highest_NQR_line_MHz": 0.156}, "H12": {"Vzz_1e21_V_per_m2": 2.88, "asymmetry": 0.07, "isotope": "2H", "quadrupole_coupling_size_MHz": 0.199, "highest_NQR_line_MHz": 0.153}}}, "structure": {"cell": {"a": 8.364, "b": 8.521, "c": 10.553, "alpha": 76.56, "beta": 75.01, "gamma": 89.09}, "sites": [["Ni", "1a", 0, 0, 0], ["Ni", "1b", 0, 0, 0.5], ["C", "2i", 0.0273, 0.5952, 0.3014], ["C", "2i", 0.1419, 0.1684, 0.4859], ["C", "2i", 0.1598, 0.2106, 0.1483], ["C", "2i", 0.1489, 0.8498, 0.5419], ["C", "2i", 0.1874, 0.6504, 0.2829], ["C", "2i", 0.2092, 0.795, 0.1834], ["C", "2i", 0.2046, 0.2931, 0.7998], ["C", "2i", 0.2788, 0.3385, 0.1113], ["C", "2i", 0.3054, 0.3941, 0.9737], ["C", "2i", 0.3251, 0.8955, 0.81], ["C", "2i", 0.4307, 0.135, 0.6859], ["C", "2i", 0.461, 0.9729, 0.7064], ["O", "2i", 0.4685, 0.5672, 0.6759], ["N", "2i", 0.0383, 0.2956, 0.7843], ["N", "2i", 0.0719, 0.8276, 0.1427], ["N", "2i", 0.1155, 0.1884, 0.0413], ["N", "2i", 0.2032, 0.3029, 0.9355], ["N", "2i", 0.2182, 1.0021, 0.8512], ["N", "2i", 0.2294, 0.2792, 0.4723], ["N", "2i", 0.2361, 0.7485, 0.572], ["N", "2i", 0.2838, 0.1479, 0.7735], ["H", "2i", 0.0446, 0.5104, 0.6325], ["H", "2i", 0.1038, 0.1342, 0.2468], ["H", "2i", 0.275, 0.5945, 0.336], ["H", "2i", 0.2792, 0.3959, 0.7287], ["H", "2i", 0.3165, 0.8774, 0.1396], ["H", "2i", 0.2984, 0.7684, 0.8552], ["H", "2i", 0.3357, 0.3836, 0.1773], ["H", "2i", 0.3864, 0.4872, 0.898], ["H", "2i", 0.3896, 0.6366, 0.6372], ["H", "2i", 0.4231, 0.3869, 0.3816], ["H", "2i", 0.4355, 0.0821, 0.3486], ["H", "2i", 0.499, 0.24, 0.6161]], "relaxed_in": "r²SCAN+rVV10", "starting_structure": "a measured one from the Crystallography Open Database"}, "ground_state": {"method": "r²SCAN+rVV10", "program": "our DFT code", "energy_above_hull_meV_per_atom": 270, "magnetic_order": "ferromagnetic", "kind_of_order_is_decided_in_this_method": false}, "notes_on_the_results": {"notes": ["By Löwdin's projections, N1's p orbital along the axis of Vzz holds 1.51 electrons, and the two across it 1.13 each on average; N2's p orbital along the axis of Vzz holds 1.01 electrons, and the two across it 1.43 each on average; N8's p orbital along the axis of Vzz holds 1.51 electrons, and the two across it 1.13 each on average. These counts move charge from anions to cations, so they compare only between sites with like neighbours, and to about 0.03 electron. In our tests such counts followed large changes of a gradient, but not always those of about 10%.", "The gradient at Ni1 and Ni2 is less sure than the known error says. In our repeats of gradients over 0.3 × 10²¹ V/m² that passed our other checks, our DFT code's and VASP's sizes differed by over a quarter at 17 of 48 sites of Ni and 12 of 44 of Ir, against 4% of all others.", "Where the asymmetry is near 1, Vzz's sign and axis say little.", "The remaining notes are on the crystal's structure and ground state.", "Its volume ends 5% smaller than in the measured structure from which it began. The calculation leaves out thermal and zero-point expansion.", "The magnetic order is undecided, since the lowest states are too close to rank with confidence. The spins lie 8.4 Å or more apart and hardly couple, so they would be paramagnetic at all but the lowest temperatures."]}, "run_times": {"this_property": ["Our DFT code, r²SCAN+rVV10 single point with electric field gradients (68 atoms, 72 k-points, spin-polarised): 84 s on 16 vCPUs (AMD EPYC).", "Our DFT code, r²SCAN+rVV10 single point (68 atoms, 72 k-points, spin-polarised): 4.4 min on 16 vCPUs (Intel Xeon).", "Together these used 93 vCPU-minutes."]}}